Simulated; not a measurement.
{"formula": "SrCd3Cl8", "space_group": "R-3m", "property": "electric field gradients and quadrupole couplings", "method": {"name": "r²SCAN+rVV10", "program": "dft", "known_error": "In our tests on 74 crystals, 83 quadrupole couplings of various elements lay typically 10% from the measured ones, and within 25% four times in five, though small ones can be far off."}, "notes": ["The gradients are for atoms at rest. Vzz is the tensor's principal value of largest size. A coupling is the size of eQVzz/h, for the isotope's tabulated quadrupole moment Q (Stone, IAEA, INDC(NDS)-0833, 2021). A site's number counts its element's sites in the structure's order.", "The remaining notes are on the crystal's structure and ground state.", "The gap of a halide in r²SCAN+rVV10 is typically 25 to 35% too narrow, by our tests."], "caution": "Some of these results are doubtful; see the notes after them.", "values": {"sites": {"Sr": {"Vzz_1e21_V_per_m2": 3.59, "asymmetry": 0.0, "isotope": "87Sr", "quadrupole_coupling_size_MHz": 26.4, "highest_NQR_line_MHz": 4.41}, "Cd": {"Vzz_1e21_V_per_m2": 3.99, "asymmetry": 0.45}, "Cl1": {"Vzz_1e21_V_per_m2": -4.27, "asymmetry": 0.0, "Vzz_axis": "along c", "isotope": "35Cl", "quadrupole_coupling_size_MHz": 8.43, "highest_NQR_line_MHz": 4.21}, "Cl2": {"Vzz_1e21_V_per_m2": -5.92, "asymmetry": 0.95, "Vzz_axis": "towards a neighbouring Sr", "isotope": "35Cl", "quadrupole_coupling_size_MHz": 11.7, "highest_NQR_line_MHz": 6.66}}}, "structure": {"cell": {"a": 7.949, "c": 17.243}, "sites": [["Sr", "3a", 0, 0, 0], ["Cd", "9e", 0.5, 0, 0], ["Cl", "6c", 0, 0, 0.2504], ["Cl", "18h", 0.1542, 0.8458, 0.5838]], "relaxed_in": "r²SCAN+rVV10", "starting_structure": "a calculated one from the Alexandria database"}, "ground_state": {"method": "r²SCAN+rVV10", "program": "dft", "energy_above_hull_meV_per_atom": 48, "magnetic_order": "none"}, "notes_on_the_results": {"notes": ["By Löwdin's projections, Cl1's p orbital along the axis of Vzz holds 1.91 electrons, and the two across it 1.87 each on average; Cl2's p orbital along the axis of Vzz holds 1.90 electrons, and the two across it 1.85 each on average. These counts move charge from anions to cations, so they compare only between sites with like neighbours, and to about 0.03 electron. In our tests an imbalance of under 0.2 electron followed the gradient poorly.", "Where the asymmetry is near 1, Vzz's sign and axis say little."]}, "run_times": {"this_property": ["r²SCAN+rVV10 single point with electric field gradients (12 atoms, 5×5×5 k-mesh): 24 s on 4 vCPUs (Intel Xeon).", "r²SCAN+rVV10 single point (12 atoms, 5×5×5 k-mesh): 24 s on 4 vCPUs (Intel Xeon).", "Together these used 3.2 vCPU-minutes."]}}